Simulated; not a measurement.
{"formula": "PbSe2", "space_group": "C2/m", "property": "spin–orbit splittings at the band edges", "method": {"name": "r²SCAN with spin–orbit coupling", "program": "dft", "known_error": "In our tests on 11 semiconductors with no atom heavier than tellurium, r²SCAN's split-off energies were typically 5% under the measured ones (in Carrier and Wei, arXiv:cond-mat/0403409), while its gaps are usually too narrow, and its spin splittings have had only one test against measurement (Sakano et al., arXiv:1205.3005)."}, "notes": ["The bands, and so the gap, were made self-consistent with spin–orbit coupling, with no atom moved.", "The crystal has an inversion, which with time reversal keeps every level twofold, so no band's spins are split.", "Coordinates of k are in the reciprocal axes of the conventional cell.", "The remaining notes are on the crystal's structure and ground state.", "With spin–orbit coupling a gap in r²SCAN+rVV10 is usually too narrow, so it needn't be nearer the real one than the gap without."], "caution": "The crystal's structure or ground state is in some doubt; see the notes after the results.", "structure": {"cell": {"a": 10.171, "b": 4.447, "c": 8.493, "beta": 110.53}, "sites": [["Pb", "4i", 0.2, 0, 0.2301], ["Se", "4i", 0.1231, 0, 0.5349], ["Se", "4i", 0.4898, 0, 0.1355]], "relaxed_in": "r²SCAN+rVV10", "starting_structure": "a calculated one from the Alexandria database"}, "values": {"r²SCAN_gap_without_the_coupling_eV": 0.66, "r²SCAN_gap_with_the_coupling_eV": 0.54, "valence_top_at": "zone-boundary point k = (1, 0, 0)", "conduction_bottom_at": "near k = (0.94, 0, −0.6)", "valence_spin_splitting_meV": 0, "valence_spin_splitting_coefficient_α_eV_Å": 0, "conduction_spin_splitting_meV": 0, "conduction_spin_splitting_coefficient_α_eV_Å": 0}, "ground_state": {"method": "r²SCAN+rVV10", "program": "dft", "energy_above_hull_meV_per_atom": 98, "magnetic_order": "none"}, "notes_on_the_results": {"notes": ["Without the coupling, neither edge is a threefold level that lies clear of the other bands, so no split-off energy is given.", "The remaining notes are on the crystal's structure and ground state.", "Another structure of this formula, one from the Materials Project in space group I4/mcm, lies 68 meV per atom below the crystal.", "Spin–orbit coupling narrows the gap in r²SCAN+rVV10 little, if at all. In our tests on such compounds of Pb, Bi or Po, that gap was typically 20 to 30% narrower than HSE06's, which may itself be too wide."]}, "run_times": {"this_property": ["r²SCAN single point, 2 runs (6 atoms): 9 s (64 k-points) and 17 s (240 k-points) on 4 vCPUs.", "r²SCAN single point with band energies (6 atoms, 120 k-points, bands at 219 k-points): 9 s on 16 vCPUs (AMD EPYC).", "r²SCAN single point with band energies, 3 runs (6 atoms, 120 k-points): from 9 s (bands at 69 k-points) to 12 s (bands at 22 k-points) on 4 vCPUs, summing to 31 s.", "r²SCAN+SOC single point with band energies (6 atoms, 100 k-points, with a search for the band edges over many further k-points): 11 s on 16 vCPUs (AMD EPYC).", "Together these used 9.1 vCPU-minutes."]}}